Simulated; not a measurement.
{"formula": "HfP2S6", "space_group": "Fdd2", "property": "point defect", "of": {"defect": "Se on S's site", "site": ["S", "16b", 0.0091, 0.2254, 0.1694]}, "method": {"name": "HSE06 supercell at one k-point, with the atoms held where r²SCAN+rVV10 left them after a search in PBEsol, and corrected for its size", "program": "VASP 6.6.1, with our DFT code for the band gap and the permittivities, and pydefect 0.10.1 for the correction", "known_error": "This sort of defect wasn't checked systematically, but donors' levels deeper than 0.1 eV were 0.3 eV from measured ones on average, and anion vacancies' 0.5 eV."}, "notes": ["Charges from +2 to −2 were calculated, in a supercell of 54 atoms whose images lie 11.4 Å apart. There, at one mean-value k-point, away from Γ, VASP relaxed 16 defect structures with PBEsol, and then, with r²SCAN+rVV10, the best at each charge that the defect held. A relaxation stops, often at its first step in the second functional, once it is predicted to gain under 4 meV more in the first or 8 meV in the second, and that gain is counted. One that runs out of steps may have up to 50 meV left. The size correction (after Kumagai and Oba) uses a static permittivity of 5.4 to 10.0 by axis. Of three sites it is on the one that is lowest at a charge of 0, by 0.01 and 0.03 eV in PBEsol. Its other charges were started only there, and on another site its levels may differ.", "VASP then ran HSE06 on four of the defect's structures and on the perfect cell, with the atoms held. Those are the states that were stable in r²SCAN or might become so, and the hybrid hasn't tested any other charge. The valence-band top is the perfect cell's highest level, moved by r²SCAN's step from its k-point to the true top, and the gap of 3.2 eV is HSE06's by our DFT code. These values leave out spin–orbit coupling, which hardly changes the ground state's gap.", "An electron that might trap itself beside it wasn't sought. Only the nearest neighbours are listed, so longer bonds may be left out.", "The remaining notes are on the crystal's structure and ground state.", "The gap in r²SCAN+rVV10 is typically 20 to 30% too narrow, by our tests."], "caution": "Some of these results are doubtful; see the notes after them.", "structure": {"cell": {"a": 7.678, "b": 11.352, "c": 21.563}, "sites": [["Hf", "8a", 0, 0, 0], ["P", "16b", 0.1121, 0.0615, 0.1615], ["S", "16b", 0.0137, 0.2226, 0.9858], ["S", "16b", 0.0091, 0.2254, 0.1694], ["S", "16b", 0.012, 0.2726, 0.331]], "relaxed_in": "r²SCAN+rVV10", "starting_structure": "a calculated one from the Materials Project"}, "values": {"host_band_gap_eV": 3.25, "stable_charges": null, "transition_levels": [{"charges": "0/-2", "above_valence_band_eV": null, "below_conduction_band_eV": null}]}, "ground_state": {"method": "r²SCAN+rVV10", "program": "our DFT code", "energy_above_hull_meV_per_atom": 0, "magnetic_order": "none"}, "notes_on_the_results": {"notes": ["The study in r²SCAN has these doubts. At a charge of +1 no opposite charge draws the hole, and the perfect crystal may trap one about as deeply, as it did in about half of our other such cases. So that charge's energy and levels aren't settled. At a charge of −2, but for the move of the conduction-band bottom to HSE06's, electrons are bound hardly more deeply than in the perfect crystal, if at all, and may lie on the host. So that charge isn't counted. Whether a charge more positive than 0 is stable isn't known, since that turns on an energy that this method can't give. Whether a charge more negative than 0 is stable isn't known, since that turns on an energy that this method can't give. The hybrid ran only on its structures, so a level beside a charge of +1 and −2 isn't settled here either.", "As the Fermi level rises through the gap, the defect's charge seems to go from 0 to −2. (0/−2) isn't settled: at a charge of −1, its hole might trap itself in so polar a crystal, and no distortion that would trap it was calculated. Whatever that state's energy, the charges 0 and −2 cross 3.06 eV above the valence-band top and 0.18 eV below the conduction-band bottom. The charge of 0 may not be stable at all, since the state at a charge of −1 may lie lower. No positive state was found to be stable in the gap (though the crossing (+1/0) lies only 0.07 eV inside the valence band).", "Counting from the valence-band top, the study from r²SCAN+rVV10's energies, in the same gap, has (+1/0) at 0.29 eV; (0/−2) unsettled at 2.99 eV. That study's energy at a charge of +1 isn't plain r²SCAN's, whose self-interaction tends to spread a carrier. The trapped hole's energy is taken from its orbital, as calculated in the same structure without that carrier. Not all of that study's levels are settled.", "At a charge of 0, it has 1 P at 2.18 Å, where S had 1 P at 2.03 Å. At a charge of −2, it has 1 P at 2.28 Å and 1 Hf at 2.56 Å, where S had 1 P at 2.03 Å and 1 Hf at 2.55 Å, and one S atom has moved 0.9 Å away from the defect's site.", "HSE06 often makes so wide a gap too narrow, by a few tenths of an eV or, in the widest, by over 2 eV, so levels may lie further from one edge or both than is given, and one just inside the true gap may be missed.", "Another form of this crystal is 4 meV per atom lower, so this one may be unstable to a distortion that this supercell can't hold."]}, "run_times": {"this_property": ["Our DFT code, r²SCAN single point, 2 runs (18 atoms): 12 s (24 k-points) and 31 s (96 k-points) on 4 vCPUs (AMD EPYC).", "Our DFT code, r²SCAN single point with band energies, 2 runs (18 atoms, 24 k-points): 13 s (bands at 31 k-points) and 16 s (bands at 54 k-points) on 16 vCPUs (AMD EPYC).", "Our DFT code, r²SCAN single point with band energies, 2 runs (18 atoms): 20 s (24 k-points, bands at 10 k-points) and 27 s (63 k-points, bands at 4 k-points) on 4 vCPUs (AMD EPYC).", "Our DFT code, HSE06 single point with band energies (18 atoms, 24 k-points, bands at 4 k-points): 3.0 min on 16 vCPUs (AMD EPYC).", "Our DFT code, r²SCAN DFPT Γ-point phonons, permittivity and Born charges with their ground state (18 atoms, 32 k-points, further k-points of its own for the field's response): 75 s on 16 vCPUs (AMD EPYC).", "pydefect, finite-size charge corrections, 33 runs: 2 to 8 s each on 4 vCPUs (AMD EPYC), summing to 2.3 min.", "Its runs, timed or not, include those on the perfect crystal, and the semilocal search for the defect's structures."]}}